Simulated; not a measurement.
{"title": "Condensation, on amorphous SiO₂ with 4.1 OH per nm²: first InMe₃ binds at O–H and loses Me as CH₄; then H₂O replaces the grafted group's Me with OH, releasing CH₄ (twice); and in this step the grafted group loses OH as H₂O to another O–H", "sort": "condensation", "process": "Steps of this sort occur in a film's cross-linking during atomic layer deposition. These molecules and this surface are one of many combinations that were calculated for comparison, and need not be a working process.", "equation": "O–H* + O–In(OH)₂* → (O)₂In(OH)* + H₂O", "notation": "A star marks what is bound to the surface. The atoms before a grafted atom count the surface's hydrogens that its ligands have taken, and it may be bonded to more. Me is methyl.", "surface": "amorphous SiO₂ with 4.1 OH per nm², carrying the product of O–H* + InMe₃ → O–InMe₂* + CH₄, and then of O–InMe₂* + H₂O → O–InMe(OH)* + CH₄, and then of O–InMe(OH)* + H₂O → O–In(OH)₂* + CH₄. Its In atom is bonded to one O and one OH of the face's own", "molecules": ["InMe₃, trimethylindium (TMIn)", "H₂O, water"], "series": [{"series": "on several surfaces: first InMe₃ binds at X–H and loses Me as CH₄; then H₂O replaces the grafted group's Me with OH, releasing CH₄ (twice); and in this step the grafted group loses OH as H₂O to another X–H", "what_changes": "the surface", "here": "amorphous SiO₂ with 4.1 OH per nm²"}, {"series": "on amorphous SiO₂ with 4.1 OH per nm²: first MMe₃ binds at O–H and loses Me as CH₄; then H₂O replaces the grafted group's Me with OH, releasing CH₄ (twice); and in this step the grafted group loses OH as H₂O to another O–H", "what_changes": "the central atom M", "here": "In"}], "method": {"slab": "The slab was cut from a glass that the learned potential PET-MAD-S 1.6 quenched from the melt, and that r²SCAN+rVV10 relaxed to zero stress. Its lower part is held, and the cut bonds there are capped with H or OH. That potential chose which silanols to condense, and annealed the top, and r²SCAN+rVV10 then chose among several forms. This is one patch of 1.5 nm² of one glass, whose sites differ from each other and from other patches'. It has strained small rings, and hollows about 5 Å deep. The first exchange was kept to silanols with another Si's within 3.2 Å, so that a second is in reach. For this record DFT relaxed all but the 34 held atoms of the slab's 105 (InSi₂₉H₁₃O₆₂), in a periodic cell of 12.05 by 12.04 Å at 91° (1.45 nm²) that is 25 Å high. Any DFT that went into making the slab beforehand, as for its lattice constants, was done in our DFT code, another plane-wave PAW code.", "dft": "Plane-wave PAW DFT in VASP 6.6.1, with a cutoff of 500 eV, the Γ point alone, Gaussian smearing of 0.01 eV and a dipole correction. Each gas is one molecule in a box, at the same cutoff. The PAW datasets are VASP's H_GW, In_d, O_GW_new and Si, whose projectors are applied in real space on slabs. Structures were converged on r²SCAN+rVV10's own forces, to 0.03 eV/Å unless a doubt says otherwise, by our optimiser, in which a learned potential only chooses the next point. Each energy is then a single point from a fresh start, with its total moment held at a whole number. Where a closed shell on a slab had orbitals that polarise easily, or a narrow gap, a start with opposed moments was tried too, and a triplet if that won, if the gap was narrow or, in r²SCAN+rVV10, if one atom had filled and empty levels close together. A molecule with a small gap was tried at other total moments. Other methods began from r²SCAN+rVV10's moments, and on a slab kept an open shell's total. The lowest state is given, and that search can miss a lower one. The values in HSE06-D3(BJ), rev-vdW-DF2 and RPBE are such single points on r²SCAN+rVV10's structures, and not those methods' own minima or saddles. RPBE has no dispersion term, so can put a state that dispersion binds, as it does a large adsorbed molecule, far too high. Short launches in RPBE start each run, seed its spins, and print the charges of r²SCAN+rVV10's orbitals, which they then hold still. Their energies and forces, of which VASP can warn, aren't used.", "search": "Paths were searched with the potential PET-MAD (PET-MAD-S 1.6, learned from r²SCAN without spin), with D3(BJ) added. From 12 choices of reacting atoms it relaxed 208 poses with the bonds half made, tried to climb from 32 of them to saddles, and drove the bonds from 20 other starts, and found 47 paths, repeats included. The choices were of these sorts: at an OH bonded to one In and one Si, with that group's own hydrogen; at an OH bonded to one Si, with that group's own hydrogen; at an OH bonded to one In and one Si, with the proton of a neighbour, an OH bonded to one Si. A second learned potential made 171 further searches for saddles. The path that is given began as the second potential's proposal. 8 of the lowest paths were then tried in DFT. The record gives one that runs downhill from the gas if there is one, and otherwise the lowest, preferring those without side reactions. Each saddle has a negative curvature in DFT, and was followed down on both sides. A lower path, or another reaction altogether, may exist.", "clusters": "A value “on a cluster” is the slab's in HSE06-D3(BJ), plus the named method's less HSE06-D3(BJ)'s on H11InO5Si2, which is cut from each structure around the reacting atoms, with H on its 7 cut bonds. A gas is its own cluster. Those runs are PySCF's, all-electron and scalar-relativistic (X2C), with density fitting and no counterpoise correction. The functionals are in x2c-TZVPPall with added diffuse functions, and the VV10 and rVV10 terms are evaluated on densities that were converged without them. CCSD(T) is on restricted Hartree–Fock orbitals in x2c-TZVPPall, with a frozen core, and without the empty natural orbitals that MP2 and HSE06 hardly fill. MP2 adds those orbitals and the step to x2c-QZVPPall with diffuse functions, without extrapolating. Whatever the cluster leaves out, such as most of a molecule's binding by dispersion, stays the hybrid's. As a test of the cut, the change from r²SCAN+rVV10 to HSE06-D3(BJ) in the barrier differs by 0.01 eV between cluster and slab, or 7% of that value. In six other cases, ωB97M-V's values on a cluster lay a mean 0.07 eV (6%) from its values on the whole slab in our DFT code, mostly binding more, and 0.19 eV (25%) for one adsorption.", "zero_point_terms": "They are harmonic, from the vibrations of 12 atoms at and around the reacting bonds, with all the others held. Each is for r²SCAN+rVV10's own states, and needn't suit a method whose value is between others. DFT's are from central differences of 0.03 Å, which soften the turning of an X–H, so that a free H₂'s or HF's reads up to about 200i cm⁻¹. "}, "known_errors": ["This sort of step hasn't been checked against measurements. Where 17 of our saddles' energies from the gas were set against experiments, mostly for small molecules on silicon and metals, r²SCAN+rVV10 was off by 0.38 eV on average (70% of their mean size), and too low in 16. On the same structures the error was 0.30 eV (55%) in rev-vdW-DF2, 0.28 eV (51%) in RPBE. These checks, and any counts of repeated searches, are from calculations in our DFT code, another code. On our DFT code's structures for 81 cases, VASP's barriers and energies differed from that code's by a mean 0.016 eV in r²SCAN+rVV10 (1.4% of their mean size), by 0.009 eV or less in HSE06-D3(BJ) and RPBE (under 1%), and by 0.031 eV in rev-vdW-DF2 (3%). In the 38 quickest of 64 cases that were repeated whole, r²SCAN+rVV10's values differed by a median 0.013 eV (1%). But three of those searches ended with another path or site, and had values up to fourfold, or 1.5 eV, apart.", "In 97 random steps of this kind, searched with one potential, a second search with twice the tries found a path more than 0.1 eV lower, or one with no barrier, in 16, where barriers averaged 0.9 eV. Three slower ones hadn't ended, and neither search can find a mechanism that wasn't among its routes.", "In our DFT code, a finer k-mesh moved barriers and reaction energies by under 0.01 eV on average (under 1%), and by 0.17 eV at most.", "Energies are electronic ones, extrapolated to no smearing, with no zero-point, thermal or entropy terms and no spin–orbit coupling. They hold for this slab and coverage, and the slab's size wasn't varied for this case."], "reacting_bonds": {"site_and_mechanism": "at an OH bonded to one In and one Si, with the proton of a neighbour, an OH bonded to one Si", "bonds_to_form": ["H99–O102"], "bonds_to_break": ["O98–H99"], "pairs_that_the_search_drew_together": ["H97–O98"], "bonds_free_to_break_or_stay": ["In101–O102", "O96–H97"]}, "outcome": "One saddle was found on the path. The path's largest rise is from the surface before the step to the products apart.", "values": [{"quantity": "barrier", "definition": "The energy of the saddle less that of the surface before the step.", "eV": {"r²SCAN+rVV10": 0.18, "CCSD(T) on a cluster": 0.33, "HSE06-D3(BJ)": 0.22, "rev-vdW-DF2": 0.16, "RPBE": 0.21, "ωB97M-V on a cluster": 0.32}, "agreement": "The slab's 3 methods with dispersion span 0.06 eV, or 33% of r²SCAN+rVV10's value.", "zero_point_term_to_add_eV": {"r²SCAN+rVV10": -0.15}}, {"quantity": "reverse barrier", "definition": "The energy of the saddle less that of the path's end.", "eV": {"r²SCAN+rVV10": 0.13, "CCSD(T) on a cluster": 0.25, "HSE06-D3(BJ)": 0.15, "rev-vdW-DF2": 0.1, "RPBE": 0.14, "ωB97M-V on a cluster": 0.24}, "agreement": "The slab's 3 methods with dispersion span 0.05 eV, or 38% of r²SCAN+rVV10's value.", "zero_point_term_to_add_eV": {"r²SCAN+rVV10": -0.17}}, {"quantity": "largest rise", "definition": "Each method's own largest rise from one state to a later one, between the reactants and the products, among the states that it calculated. In r²SCAN+rVV10 it's from the surface before the step to the products apart.", "eV": {"r²SCAN+rVV10": 1.0, "CCSD(T) on a cluster": 0.95, "HSE06-D3(BJ)": 0.98, "rev-vdW-DF2": 0.94, "RPBE": 0.8, "ωB97M-V on a cluster": 0.96}, "agreement": "The slab's 3 methods with dispersion span 0.06 eV, or 6% of r²SCAN+rVV10's value.", "zero_point_term_to_add_eV": {"r²SCAN+rVV10": -0.06}}, {"quantity": "reaction energy", "definition": "The energy of the products apart less that of the surface before the step. It's negative where the step releases energy. The surface after was relaxed from this path's end, and may not be in its lowest form.", "eV": {"r²SCAN+rVV10": 1.0, "CCSD(T) on a cluster": 0.95, "HSE06-D3(BJ)": 0.98, "rev-vdW-DF2": 0.94, "RPBE": 0.8, "ωB97M-V on a cluster": 0.96}, "agreement": "The slab's 3 methods with dispersion agree on the sign, and span 0.06 eV, or 6% of r²SCAN+rVV10's value. RPBE, without dispersion, has the same sign as r²SCAN+rVV10.", "zero_point_term_to_add_eV": {"r²SCAN+rVV10": -0.06}}, {"quantity": "reaction energy to the lowest product found", "definition": "The same equation's energy, to the lowest product of a separate search over sites and conformers, which a learned potential proposed and DFT relaxed. No path to that product was calculated. This case's series take this value. Its route or site, before it relaxed: at an OH bonded to one Si, with that group's own hydrogen. In it O92 is bonded to Si71 and In101; In101 is bonded to O100, O102, O92 and O96.", "eV": {"r²SCAN+rVV10": 0.89, "HSE06-D3(BJ)": 0.89, "rev-vdW-DF2": 0.86, "RPBE": 0.73}, "agreement": "The slab's 3 methods with dispersion agree on the sign, and span 0.03 eV, or 3% of r²SCAN+rVV10's value. RPBE, without dispersion, has the same sign as r²SCAN+rVV10."}, {"quantity": "reaction energy before anything leaves", "definition": "The energy of the path's end less that of the surface before the step.", "eV": {"r²SCAN+rVV10": 0.05, "CCSD(T) on a cluster": 0.08, "HSE06-D3(BJ)": 0.07, "rev-vdW-DF2": 0.06, "RPBE": 0.07, "ωB97M-V on a cluster": 0.09}, "agreement": "The slab's 3 methods with dispersion agree on the sign, and span 0.02 eV. RPBE, without dispersion, has the same sign as r²SCAN+rVV10.", "zero_point_term_to_add_eV": {"r²SCAN+rVV10": 0.02}}, {"quantity": "desorption energy of what leaves", "definition": "The energy of the products apart less that of the path's end. It includes the surface's relaxation afterwards, and no barrier to it was searched for.", "eV": {"r²SCAN+rVV10": 0.95, "CCSD(T) on a cluster": 0.87, "HSE06-D3(BJ)": 0.91, "rev-vdW-DF2": 0.88, "RPBE": 0.73, "ωB97M-V on a cluster": 0.88}, "agreement": "The slab's 3 methods with dispersion agree on the sign, and span 0.07 eV, or 7% of r²SCAN+rVV10's value. RPBE, without dispersion, has the same sign as r²SCAN+rVV10.", "zero_point_term_to_add_eV": {"r²SCAN+rVV10": -0.08}}], "rate_constants": {"about": "log₁₀ of rates in s⁻¹ over one saddle at one site, by harmonic transition-state theory. Each takes its method's energies, and r²SCAN+rVV10's quantum vibrations of the atoms that the zero-point terms cover, with those under 50 cm⁻¹ raised to that. The spread is that of the methods with dispersion. It isn't the whole error, since tunnelling, other paths, anharmonic motion and the other atoms' entropy are left out. None is given where a barrier is too low for the theory, or from a molecule that the method binds by under 3kT. They haven't been checked against measurements, and aren't rates of growth or etching.", "tables": [{"of": "From the surface before the step over the saddle. The products lie above this saddle, so the whole step can be far slower.", "rates": [{"celsius": 100, "log10_per_second": {"r²SCAN+rVV10": null, "CCSD(T) on a cluster": 10.3, "HSE06-D3(BJ)": 11.7, "rev-vdW-DF2": null, "RPBE": 11.8, "ωB97M-V on a cluster": 10.3}}, {"celsius": 200, "log10_per_second": {"r²SCAN+rVV10": null, "CCSD(T) on a cluster": 10.8, "HSE06-D3(BJ)": 11.9, "rev-vdW-DF2": null, "RPBE": 12.0, "ωB97M-V on a cluster": 10.8}}, {"celsius": 300, "log10_per_second": {"r²SCAN+rVV10": null, "CCSD(T) on a cluster": 11.1, "HSE06-D3(BJ)": 12.0, "rev-vdW-DF2": null, "RPBE": 12.1, "ωB97M-V on a cluster": 11.2}}, {"celsius": 400, "log10_per_second": {"r²SCAN+rVV10": null, "CCSD(T) on a cluster": 11.4, "HSE06-D3(BJ)": 12.2, "rev-vdW-DF2": null, "RPBE": 12.2, "ωB97M-V on a cluster": 11.4}}]}, {"of": "Backwards from the path's end over the saddle. The molecule can desorb instead, so this doesn't rank gases by how readily they react.", "rates": [{"celsius": 100, "log10_per_second": {"r²SCAN+rVV10": null, "CCSD(T) on a cluster": 11.4, "HSE06-D3(BJ)": null, "rev-vdW-DF2": null, "RPBE": null, "ωB97M-V on a cluster": 11.6}}, {"celsius": 200, "log10_per_second": {"r²SCAN+rVV10": null, "CCSD(T) on a cluster": 11.7, "HSE06-D3(BJ)": null, "rev-vdW-DF2": null, "RPBE": null, "ωB97M-V on a cluster": 11.8}}, {"celsius": 300, "log10_per_second": {"r²SCAN+rVV10": null, "CCSD(T) on a cluster": 11.8, "HSE06-D3(BJ)": null, "rev-vdW-DF2": null, "RPBE": null, "ωB97M-V on a cluster": 12.0}}, {"celsius": 400, "log10_per_second": {"r²SCAN+rVV10": null, "CCSD(T) on a cluster": 12.0, "HSE06-D3(BJ)": null, "rev-vdW-DF2": null, "RPBE": null, "ωB97M-V on a cluster": 12.1}}]}]}, "notes": ["HSE06-D3(BJ)'s exact exchange is on VASP's coarser grid (PRECFOCK = Fast). "], "states": {"about": "All of these are r²SCAN+rVV10's, unless a key names another method. An atom's number is its place in the cell, and a bonded neighbour is any atom within about 1.3 times the sum of the covalent radii, which at a saddle can be a mere contact. Energies count from the surface before the step, with any arriving gas far away. An imaginary wavenumber is from DFT's curvature along a direction that the optimiser's model gave, so its size is roughly a lower limit. Stiff vibrations are the harmonic ones above 1300 cm⁻¹, of the atoms around the reacting bonds alone. A slab's gap and edges are those of the whole thin slab at its k-points, surface states and underside included, so they aren't the material's own. Where a molecule has no bound empty level, its LUMO is a state of its box. The dipole is the whole cell's, and is positive where its positive end is on top. Bader's charges are from VASP's smooth valence density, in basins that critic2 found, and in tests lay up to 0.23 e from those of our DFT code (about 6% of Si's, and 10% of H's). ", "in_order": [{"state": "the surface before the step", "is": "a minimum", "energy_eV": 0.0, "lengths_Å": {"H99–O102": 1.61, "O98–H99": 1.01, "H97–O98": 1.61, "In101–O102": 2.06, "O96–H97": 1.0}, "stiff_vibrations_per_cm": [2899, 3072, 3787, 3815], "bonded_neighbours_Å": {"O96": "H97 1.00, Si72 1.65, In101 2.24", "H97": "O96 1.00", "O98": "H99 1.01, Si74 1.62", "H99": "O98 1.01", "In101": "O104 1.98, O100 2.00, O102 2.06, O96 2.24", "O102": "H103 0.96, In101 2.06"}, "bader_charges_e": {"O96": -1.49, "H97": 0.7, "O98": -1.5, "H99": 0.69, "In101": 1.9, "O102": -1.28}, "gap_eV": {"r²SCAN+rVV10": 4.92, "HSE06-D3(BJ)": 6.13}, "band_edges_from_the_vacuum_eV": {"r²SCAN+rVV10": {"highest_filled": -7.63, "lowest_empty": -2.72}, "HSE06-D3(BJ)": {"highest_filled": -8.59, "lowest_empty": -2.45}}, "dipole_e_Å": -0.41}, {"state": "the path's start", "is": "a minimum", "energy_eV": 0.0, "lengths_Å": {"H99–O102": 1.6, "O98–H99": 1.01, "H97–O98": 1.6, "In101–O102": 2.07, "O96–H97": 1.0}}, {"state": "the saddle", "is": "a saddle", "energy_eV": 0.18, "lengths_Å": {"H99–O102": 1.2, "O98–H99": 1.22, "H97–O98": 1.2, "In101–O102": 2.14, "O96–H97": 1.2}, "angles_deg": {"O98–H99–O102": 165, "In101–O102–H99": 100}, "imaginary_wavenumber_per_cm": 780, "stiff_vibrations_per_cm": [1366, 1398, 1494, 1677, 3775, 3818], "bonded_neighbours_Å": {"O96": "H97 1.20, Si72 1.63, In101 2.14", "H97": "O96 1.20, O98 1.20", "O98": "H97 1.20, H99 1.22, Si74 1.62", "H99": "O102 1.20, O98 1.22", "In101": "O104 1.98, O100 2.00, O102 2.14, O96 2.14", "O102": "H103 0.97, H99 1.20, In101 2.14"}, "bader_charges_e": {"O96": -1.47, "H97": 0.68, "O98": -1.46, "H99": 0.65, "In101": 1.9, "O102": -1.29}, "gap_eV": {"r²SCAN+rVV10": 4.98, "HSE06-D3(BJ)": 6.2}, "dipole_e_Å": -0.26}, {"state": "the path's end", "is": "a minimum", "energy_eV": 0.05, "lengths_Å": {"H99–O102": 1.02, "O98–H99": 1.56, "H97–O98": 1.01, "In101–O102": 2.22, "O96–H97": 1.55}, "stiff_vibrations_per_cm": [1301, 1614, 2708, 2897, 3745, 3820], "bonded_neighbours_Å": {"O96": "Si72 1.62, In101 2.07", "H97": "O98 1.01", "O98": "H97 1.01, Si74 1.62", "H99": "O102 1.02", "In101": "O104 1.98, O100 2.00, O96 2.07, O102 2.22", "O102": "H103 0.97, H99 1.02, In101 2.22"}, "bader_charges_e": {"O96": -1.46, "H97": 0.72, "O98": -1.51, "H99": 0.69, "In101": 1.89, "O102": -1.31}, "gap_eV": {"r²SCAN+rVV10": 5.02, "HSE06-D3(BJ)": 6.22}, "dipole_e_Å": -0.11}, {"state": "the surface after the step", "is": "a minimum", "lengths_Å": {"H97–O98": 0.99, "O96–H97": 1.74}, "stiff_vibrations_per_cm": [3312, 3757], "bonded_neighbours_Å": {"O96": "Si72 1.62, In101 2.00", "H97": "O98 0.99", "O98": "H97 0.99, Si74 1.64, In101 2.41", "In101": "O104 1.99, O96 2.00, O100 2.02, O98 2.41"}, "bader_charges_e": {"O96": -1.43, "H97": 0.71, "O98": -1.48, "In101": 1.89}, "gap_eV": {"r²SCAN+rVV10": 4.52, "HSE06-D3(BJ)": 5.77}, "band_edges_from_the_vacuum_eV": {"r²SCAN+rVV10": {"highest_filled": -7.85, "lowest_empty": -3.33}, "HSE06-D3(BJ)": {"highest_filled": -8.78, "lowest_empty": -3.01}}, "dipole_e_Å": -0.37, "other_bonds_since_the_reactants": "O98–In101 formed"}, {"state": "the leaving gas", "is": "a molecule of H₂O", "lengths_Å": {"H99–O102": 0.96}, "stiff_vibrations_per_cm": [1637, 3783, 3886], "bonded_neighbours_Å": {"H99": "O102 0.96", "O102": "H99 0.96, H103 0.96"}, "bader_charges_e": {"H99": 0.62, "O102": -1.25}, "homo_lumo_gap_eV": {"r²SCAN+rVV10": 7.19, "HSE06-D3(BJ)": 7.96}}]}, "structures": {"about": "Positions in Å of the reacting groups and the atoms that hold them, with the vacuum along +z. The slab is periodic in its plane, so two bonded atoms may be printed a cell apart. The minima and saddles are r²SCAN+rVV10's.", "the path's start": "Si72 8.25 6.50 14.73; Si74 7.39 1.83 14.79; O96 8.34 5.17 15.71; H97 7.75 4.35 15.70; O98 7.44 2.83 16.07; H99 8.23 2.66 16.68; O100 11.37 5.30 15.84; In101 9.98 4.80 17.18; O102 9.68 2.76 17.34; H103 9.65 2.51 18.27; O104 9.62 5.51 18.99", "the saddle": "Si72 8.22 6.43 14.74; Si74 7.40 1.86 14.78; O96 8.28 5.11 15.70; H97 7.74 4.04 15.75; O98 7.52 2.89 16.03; H99 8.48 2.72 16.75; O100 11.37 5.32 15.88; In101 9.86 4.92 17.13; O102 9.53 2.82 17.33; H103 9.40 2.60 18.27; O104 9.54 5.38 19.03", "the path's end": "Si72 8.22 6.45 14.76; Si74 7.39 1.84 14.80; O96 8.25 5.14 15.71; H97 7.52 3.79 15.88; O98 7.40 2.81 16.10; H99 8.67 2.62 16.99; O100 11.35 5.36 15.90; In101 9.79 4.99 17.09; O102 9.58 2.80 17.41; H103 9.48 2.71 18.37; O104 9.59 5.13 19.06"}, "run_times": ["search for the lowest product with the learned potential PET-MAD and D3(BJ), 4 runs (105 to 114 atoms): 324 to 585 s each on 16 vCPUs (AMD EPYC, Intel Xeon).", "first guesses at the step's saddles with the learned potential PET-MAD and D3(BJ), 4 runs (105 to 114 atoms): 534 to 741 s each on 16 vCPUs (AMD EPYC).", "relaxations with a learned potential, and not DFT, 4 runs (102 to 109 atoms): 24 to 47 s each on one shared H100.", "checks of the proposed structures with the learned potential PET-MAD and D3(BJ), 5 runs (105 to 114 atoms): 49 to 194 s each on 8 vCPUs (AMD EPYC, Intel Xeon).", "search for the step's paths with the learned potential PET-MAD and D3(BJ) (105 atoms): 3,116 s on 16 vCPUs (Intel Xeon).", "searches for saddles and their ends with a learned potential, and not DFT, 3 runs (105 atoms): 29 to 84 s each on one shared H100.", "single points of a molecule or a capped cluster in HSE06-D3(BJ), ωB97M-V, r²SCAN+rVV10, in a triple-zeta basis, in PySCF, 5 runs (3 to 19 atoms): 9 to 147 s each on 8 vCPUs (AMD EPYC).", "CCSD(T) of a molecule or a capped cluster in a triple-zeta basis, with MP2 in a quadruple-zeta one, in PySCF, 4 runs (16 to 19 atoms): 408 to 1,212 s each on 16 vCPUs (AMD EPYC).", "CCSD(T) of a molecule or a capped cluster in a triple-zeta basis, with MP2 in a quadruple-zeta one, in PySCF (3 atoms): 7 s on 8 vCPUs (AMD EPYC)."]}